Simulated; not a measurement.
{"formula": "BaRu(BO3)2", "space_group": "R-3c", "property": "effective masses", "method": {"name": "r²SCAN without spin–orbit coupling or phonons, as the bare bands' conductivity masses, averaged over each edge's carriers at 300 K", "program": "The DFT code and BoltzTraP2 26.3.1"}, "notes": ["A carrier's mass is the harmonic mean over directions.", "The distance to the next band is the least at one k-point, among the states within 0.1 eV of the edge.", "The moments are held in their order, which a real crystal may have lost at 300 K. Another order, even of nearly the same energy, can halve or double a heavy mass.", "Values are capped at 50 mₑ. A heavier mass is only rough, and the interpolation's noise can make it far too light.", "Coordinates of k are in the reciprocal axes of the conventional cell.", "The remaining notes are on the crystal's structure and ground state.", "r²SCAN can choose the wrong magnetic order, or give one to a crystal that really has none."], "caution": "Some of these results are doubtful; see the notes after them.", "values": {"electron_mass_mₑ": 4.9, "electron_masses_by_direction_mₑ": {"in the ab plane": 3.2, "along c": "over 50"}, "electron_density_of_states_mass_mₑ": 7.6, "effective_density_of_conduction_states_at_300_K_per_cm3": 5.2e+20, "conduction_bottom_at": "Γ", "distance_to_the_next_conduction_band_of_its_spin_eV": 0.0, "hole_mass_mₑ": 2.8, "hole_masses_by_direction_mₑ": {"in the ab plane": 1.9, "along c": "over 50"}, "hole_density_of_states_mass_mₑ": 5.7, "effective_density_of_valence_states_at_300_K_per_cm3": 3.4e+20, "valence_top_at": "near k = (0.33, 0.33, 0)", "distance_to_the_next_valence_band_of_its_spin_eV": 0.62}, "structure": {"cell": {"a": 5.008, "c": 34.164}, "sites": [["Ba", "6a", 0, 0, 0.25], ["Ru", "6b", 0, 0, 0], ["B", "12c", 0, 0, 0.1356], ["O", "36f", 0.0298, 0.4388, 0.2996]], "relaxed_in": "r²SCAN", "starting_structure": "a calculated one from the Open Quantum Materials Database"}, "ground_state": {"method": "r²SCAN", "program": "dft", "energy_above_hull_meV_per_atom": 69, "magnetic_order": "antiferromagnetic"}, "notes_on_the_results": {"notes": ["Electrons, whose edge lies at Γ: 3.23 mₑ in the ab plane and 23000 along c, with a harmonic mean of 4.85. Their density-of-states mass, with all bands and valleys, is 7.57 mₑ. Two bands of one spin meet at the edge, to within 5 meV.", "Holes, whose edge lies at a point near k = (0.33, 0.33, 0): 1.90 mₑ in the ab plane and 5200 along c, with a harmonic mean of 2.85. Their density-of-states mass, with all bands and valleys, is 5.67 mₑ. At the edge's own wavevector, the next band of its spin lies 0.72 eV lower. Among the states within 0.1 eV of the edge, that vertical distance falls to about 0.62 eV.", "The gap of these bands, 0.33 eV, is well under HSE06's, 1.92, but HSE06 can overstate the gaps of such compounds, so either may be the nearer.", "The real crystal may be a metal, without these band edges.", "The remaining notes are on the crystal's structure and ground state.", "Without a U, the gap in r²SCAN of a compound with moments on an open d shell can be several times too narrow.", "The ground state leaves out spin–orbit coupling, which is strong on Ru, and can change or remove the moments, and with them the order and any gap."], "on_the_method": {"known_error": "We have no test on magnets or on bands as narrow as its electrons', whose masses depend strongly on the functional, and whose real carriers often hop as small polarons."}}, "run_times": {"this_property": ["r²SCAN single point with band energies, 6 runs (20 atoms, 200 k-points, spin-polarised): from 13 s (bands at 13 k-points) to 45 s (bands at 320 k-points) on 16 vCPUs, summing to 2.8 min.", "BoltzTraP2, band interpolation and Boltzmann transport (20 atoms, 6 bands, 211 irreducible k-points): 9 s on 4 vCPUs (AMD EPYC).", "Together these used 45 vCPU-minutes."]}}